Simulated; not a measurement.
{"formula": "K2Zn3AlF12", "space_group": "R-3m", "property": "band gap", "method": {"name": "HSE06, without phonons or spin–orbit coupling", "program": "dft", "known_error": "In our tests HSE06 and r²SCAN disagreed on which magnets are half-metals, as on Co₂MnSi and Co₂FeSi, and we have no test of one spin's gap against measurement."}, "notes": ["HSE06 exaggerates a metal's splitting of the spins, and can make a half-metal of one that really has no such gap, or no moments.", "The calculation keeps the crystal's symmetry, so it could miss a gap that needs orbitals or charges to order, or atoms to pair.", "The remaining notes are on the crystal's structure and ground state.", "Without a U, r²SCAN can turn an insulating oxide or halide with moments into a metal.", "r²SCAN can give a metal moments that are too large, or that the real one lacks, and can choose the wrong order."], "caution": "The crystal's structure or ground state is in some doubt; see the notes after the results.", "structure": {"cell": {"a": 7.129, "c": 17.664}, "sites": [["K", "6c", 0, 0, 0.3426], ["Zn", "9d", 0.5, 0, 0.5], ["Al", "3a", 0, 0, 0], ["F", "18h", 0.1211, 0.8789, 0.9433], ["F", "18h", 0.1289, 0.8711, 0.198]], "relaxed_in": "r²SCAN", "starting_structure": "a calculated one from the Alexandria database"}, "values": {"band_gap_eV": 0.0, "gap_of_one_spin_eV": 7.51, "sizes_of_the_largest_moments_within_atomic_spheres_μB": {"Zn": 0.12, "F": 0.11}}, "ground_state": {"method": "r²SCAN", "program": "dft", "energy_above_hull_meV_per_atom": 22, "band_gap_eV": 0.0, "magnetic_order": "ferromagnetic", "kind_of_order_is_decided_in_this_method": false}, "notes_on_the_results": {"notes": ["The bands touch, cross or nearly do, so any gap is under 0.05 eV.", "The band edges aren't followed once the gap has closed, so how far the bands overlap or have crossed is unknown.", "It is a half-metal in HSE06: the majority spin has a gap of 7.51 eV, with the Fermi level about 0.6 eV above the gap's lower edge.", "In r²SCAN it isn't a half-metal.", "The remaining notes are on the crystal's structure and ground state.", "The crystal's relaxation moved far from the starting structure.", "The magnetic order is undecided, since a rougher run with opposed spins, which are slight within the atomic spheres, ended near or below parallel spins and wasn't followed up."]}, "run_times": {"this_property": ["HSE06 single point with band energies (18 atoms, 4×4×4 k-mesh, bands at 2 k-points, spin-polarised): 1.9 min on 16 vCPUs (Intel Xeon)."]}}